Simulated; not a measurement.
{"material": "amorphous Ta₉₀Ti₁₀ oxide", "nominal_atomic_percent": {"O": 71.01, "Ta": 26.09, "Ti": 2.9}, "how_its_cells_were_made": "The learned potential PET-MAD-S 1.6 cooled 6 melts of about 100 atoms (starting temperature 3700 to 4500 K) at 81 to 99 K/ps, with its pressure corrected to DFT's, to 45% of their starting temperature, and then to 300 K in a few ps. VASP, in r²SCAN+rVV10 without spin, then relaxed each glass's atoms and volume at 0 K. Springs kept the hot anions from pairing. So fast a quench leaves more disorder than a real glass has, and the composition may really crystallise or unmix.", "cell": "Number 6 of 6. One cell's values scatter about the glass's.", "atoms_in_the_cell": {"O": 71, "Ta": 26, "Ti": 3}, "structure": {"method": "A learned potential's quench, last relaxed in r²SCAN+rVV10 by our DFT code.", "cubic_cell_side_angstrom": 11.197, "positions_angstrom": {"O": [[2.59, 2.47, 9.05], [6.22, 4.34, 6.95], [8.35, 8.44, 3.97], [4.11, 0.62, 0.49], [6.61, 0.78, 10.86], [8.91, 11.09, 4.39], [10.97, 10.49, 5.82], [10.5, 1.15, 1.02], [3.85, 2.46, 6.73], [0.59, 5.76, 5.81], [1.18, 0.35, 9.38], [10.68, 3.21, 10.06], [6.39, 7.1, 8.22], [9.02, 6.65, 2.15], [0.31, 7.9, 1.61], [1.52, 10.5, 0.85], [9.96, 0.51, 9.41], [8.43, 5.73, 4.8], [2.67, 10.92, 5.32], [9.79, 2.16, 3.71], [7.78, 5.6, 10.47], [5.85, 7.68, 2.9], [9.47, 0.82, 6.95], [4.37, 5.37, 8.75], [4.91, 3.25, 10.2], [9.47, 9.58, 7.5], [0.27, 0.14, 3.17], [6.55, 1.96, 7.78], [1.55, 3.37, 5.29], [7.73, 1.06, 2.04], [2.2, 9.32, 3.33], [3.08, 7.62, 8.06], [10.83, 8.79, 4.13], [2.87, 6.97, 1.61], [7.35, 9.44, 5.96], [5.27, 0.87, 5.2], [6.09, 6.85, 5.64], [0.83, 5.34, 2.0], [5.29, 2.57, 1.99], [7.45, 2.29, 5.26], [1.73, 7.89, 10.74], [0.68, 7.13, 8.19], [9.48, 5.93, 7.84], [3.17, 9.99, 9.68], [3.69, 5.78, 6.12], [9.18, 4.0, 1.37], [0.78, 1.43, 7.18], [10.62, 5.77, 10.76], [4.99, 5.47, 1.4], [3.99, 9.13, 1.16], [7.0, 4.64, 2.94], [8.77, 8.08, 9.62], [10.52, 4.78, 3.96], [5.53, 10.76, 2.69], [1.75, 1.74, 0.19], [1.45, 9.82, 7.33], [9.85, 7.64, 6.18], [3.13, 0.81, 2.98], [1.94, 7.91, 5.64], [5.2, 3.67, 4.68], [11.15, 9.24, 9.17], [4.67, 0.9, 9.11], [5.96, 7.79, 11.14], [7.88, 3.04, 10.13], [9.35, 9.91, 1.86], [1.11, 2.71, 2.59], [3.16, 4.55, 3.27], [1.98, 4.57, 7.82], [9.75, 3.6, 6.32], [2.28, 4.98, 10.77], [4.81, 9.25, 4.82]], "Ta": [[10.06, 7.8, 8.17], [1.52, 0.89, 2.04], [4.81, 7.35, 1.42], [9.43, 0.61, 2.62], [2.04, 2.8, 7.02], [2.05, 6.38, 6.88], [5.73, 2.53, 6.17], [1.32, 4.24, 3.53], [6.45, 8.33, 4.68], [2.17, 8.85, 1.51], [10.99, 11.0, 7.89], [9.89, 8.3, 2.56], [4.25, 10.96, 4.2], [7.18, 7.19, 9.87], [1.92, 8.8, 8.97], [3.15, 0.69, 10.05], [9.23, 9.5, 5.49], [5.83, 0.87, 1.36], [9.21, 1.96, 5.53], [5.29, 5.86, 7.16], [9.16, 4.22, 10.76], [5.15, 4.19, 2.88], [1.05, 6.17, 0.37], [11.16, 1.46, 10.49], [1.36, 9.59, 5.15], [9.87, 5.48, 5.93]], "Ti": [[6.23, 2.08, 9.58], [3.39, 4.09, 9.61], [8.82, 5.05, 3.01]]}}, "density": {"method": "The volume that VASP's r²SCAN+rVV10 gave after the learned potential's quench.", "known_error": "It was 4% from the measured density (root mean square) in 45 oxide glasses and dense films.", "g_per_cm3": 7.08}, "thermal_conductivity": {"method": "Calculated by the harmonic theory of Allen and Feldman, in r²SCAN+rVV10 without spin, by our plane-wave PAW DFT code. That relaxed the cell's atoms again at its volume, to 0.003 eV/Å, and found its force constants by perturbation theory, at 500 eV and Γ. They were interpolated to 4×4×4 wavevectors, with the long-ranged forces of the Born charges. A mode's diffusivity sums its couplings to the others by the heat flux, and we gave that sum's delta function a Gaussian's standard deviation of 1.1 meV, which is four spacings of the lower half of the modes. The modes have Bose–Einstein statistics, and the structure is frozen at every temperature. Anharmonicity, the long free paths of sound waves, any electrons' heat and a film's interfaces are left out.", "known_error": "It usually reads low, and it failed its check on films. For about 55 bulk oxide glasses at room temperature, it gave a median 0.8 of the measured value, and 0.65 to 1.1 for eight in ten. About a quarter of those were measured as diffusivities, which we multiplied by our own heat capacities. For 19 oxide and nitride films the median was 0.8 too, but that range was 0.5 to 1.6, and it predicted the changes between one laboratory's films no better than assuming none. In–Zn and In–Ga–Zn oxides read 0.45 to 0.75, and no oxide of Hf or Zr could be checked. Other temperatures are nearly unchecked, and the cold values can be much lower still, as Si₃N₄'s was at 100 K.", "at_300_k_w_per_m_k": 0.668, "along_x_y_and_z_at_300_k_w_per_m_k": [0.676, 0.629, 0.7], "by_temperature_w_per_m_k": {"100 K": 0.353, "150 K": 0.472, "200 K": 0.558, "250 K": 0.621, "300 K": 0.668, "400 K": 0.731, "500 K": 0.768, "600 K": 0.791}}, "dielectric_response": {"method": "Perturbation theory in r²SCAN+rVV10 by our DFT code, on a shifted 2×2×2 mesh, with the ions' part from the harmonic modes at Γ. One soft mode can dominate that part in a cell.", "known_error": "These weren't themselves checked against measurements. In 356 oxide cells both constants were a median 2% above those of a method in VASP, whose static constant erred by about 25% against measured oxides. That one was 1.6 to 1.8 times too high for five of nine films with much La or Zr, and only 0.4 to 0.6 of the four highest measured constants, those of Nb₂O₅, SrTa₂O₆, LaLuO₃ and a bismuth borate.", "electronic_dielectric_constant": 4.31, "static_dielectric_constant": 20.6, "mean_born_charges_e": {"O": -2.5, "Ta": 6.2, "Ti": 5.39}}, "run_times": ["r²SCAN+rVV10 relaxation, perturbation theory with a field and Allen–Feldman sums in our DFT code (100 atoms): 594 s on 16 vCPUs (AMD EPYC)."]}